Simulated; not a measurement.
{"formula": "In2Si2O7", "space_group": "C2/m", "property": "point defect", "of": {"defect": "Er on In's site"}, "method": {"name": "HSE06 supercell at one k-point, with the atoms held where r²SCAN left them after a search in PBEsol, and corrected for its size, with the 4f electrons of Er held in the core, as many as Er³⁺ has", "program": "VASP 6.6.1, with our DFT code for the band gap and the permittivities, and pydefect 0.10.1 for the correction", "known_error": "This sort of defect wasn't checked systematically, but donors' levels deeper than 0.1 eV were 0.3 eV from measured ones on average, and anion vacancies' 0.5 eV; any level at which the 4f shell of Er gains or loses an electron is missing, and so is any charge that needs one."}, "notes": ["Charges from +2 to −2 were calculated, in a supercell of 88 atoms whose images lie 10.3 Å apart. There, at one mean-value k-point, away from Γ, VASP relaxed 13 defect structures with PBEsol, and then, with r²SCAN, the best at each charge that the defect held. A relaxation stops, often at its first step in the second functional, once it is predicted to gain under 4 meV more in the first or 8 meV in the second, and that gain is counted. One that runs out of steps may have up to 50 meV left. The size correction (after Kumagai and Oba) uses a static permittivity of 7.6 to 10.3 by axis.", "An electron that might trap itself beside it wasn't sought.", "The remaining notes are on the crystal's structure and ground state.", "The gap in r²SCAN is typically 20 to 30% too narrow, by our tests."], "caution": "Some of these results are doubtful; see the notes after them.", "values": {"stable_charges": null, "transition_levels": null}, "structure": {"cell": {"a": 6.65, "b": 8.634, "c": 4.711, "beta": 102.82}, "sites": [["In", "4g", 0, 0.3078, 0], ["Si", "4i", 0.2201, 0, 0.4101], ["O", "2c", 0, 0, 0.5], ["O", "4i", 0.3897, 0, 0.7171], ["O", "8j", 0.2348, 0.1557, 0.2186]], "relaxed_in": "r²SCAN", "starting_structure": "a measured one from the Crystallography Open Database"}, "ground_state": {"method": "r²SCAN", "program": "our DFT code", "energy_above_hull_meV_per_atom": 0, "magnetic_order": "none"}, "notes_on_the_results": {"notes": ["VASP then ran HSE06 on two of the defect's structures and on the perfect cell, with the atoms held. Those are the states that were stable in r²SCAN or might become so, and the hybrid hasn't tested any other charge. The valence-band top is the perfect cell's highest level, moved by r²SCAN's step from its k-point to the true top, and the gap of 4.7 eV is HSE06's by our DFT code.", "Its levels in HSE06 aren't settled, since the study in r²SCAN, with self-interaction taken out, traps a hole on it, and the hybrid binds it less than that study does, and by under 0.6 eV if at all, on a structure from that study.", "Counting from the valence-band top, the study from r²SCAN's energies, in the same gap, has (+1/0) at 0.99 eV. That study's energy at a charge of +1 isn't plain r²SCAN's, whose self-interaction tends to spread a carrier. The trapped hole's energy is taken from its orbital, as calculated in the same structure without that carrier. Not all of that study's levels are settled.", "These further numbers aren't settled. By HSE06's own states, at +1 and 0, (+1/0) lies 0.34 eV above the valence-band top."]}, "run_times": {"this_property": ["Our DFT code, r²SCAN single point (11 atoms, 80 k-points): 7 s on 4 vCPUs (AMD EPYC).", "Our DFT code, HSE06 single point with band energies (11 atoms, 48 k-points, bands at 3 k-points): 27 s on 16 vCPUs (AMD EPYC).", "Our DFT code, r²SCAN single point with band energies (11 atoms, 144 k-points, bands at 4 k-points): 11 s on 4 vCPUs (AMD EPYC).", "Our DFT code, r²SCAN DFPT Γ-point phonons, permittivity and Born charges with their ground state (11 atoms, 80 k-points, further k-points of its own for the field's response): 21 s on 16 vCPUs (AMD EPYC).", "pydefect, finite-size charge corrections, 17 runs: 2 to 3 s each on 4 vCPUs (AMD EPYC), summing to 42 s.", "Its runs, timed or not, include those on the perfect crystal, and the semilocal search for the defect's structures."]}}